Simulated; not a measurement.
{"formula": "K2AgPbF6", "space_group": "P2_1/c", "property": "electric field gradients and quadrupole couplings", "method": {"name": "r²SCAN", "program": "dft", "known_error": "In our tests on 74 crystals, 83 quadrupole couplings of various elements lay typically 10% from the measured ones, and within 25% four times in five, though small ones can be far off."}, "notes": ["The gradients are for atoms at rest. Vzz is the tensor's principal value of largest size. A coupling is the size of eQVzz/h, for the isotope's tabulated quadrupole moment Q (Stone, IAEA, INDC(NDS)-0833, 2021). A site's number counts its element's sites in the structure's order.", "Spin–orbit coupling is left out, which can move the gradients at and beside Pb. In our tests it moved some heavy elements' by next to nothing, and Bi's in Bi₂Se₃ by over half.", "We haven't compared a gradient at Pb with measurement, so the known error doesn't cover it."], "caution": "Some of these results are doubtful; see the notes after them.", "values": {"sites": {"K": {"Vzz_1e21_V_per_m2": -1.13, "asymmetry": 0.41, "Vzz_axis": "at 65° to its shortest bond (to F)", "isotope": "39K", "quadrupole_coupling_size_MHz": 1.65, "highest_NQR_line_MHz": 0.848}, "Ag": {"Vzz_1e21_V_per_m2": null}, "Pb": {"Vzz_1e21_V_per_m2": 2.75, "asymmetry": 0.67}, "F1": {"Vzz_1e21_V_per_m2": 9.29, "asymmetry": 0.02}, "F2": {"Vzz_1e21_V_per_m2": 9.3, "asymmetry": 0.01}, "F3": {"Vzz_1e21_V_per_m2": 9.4, "asymmetry": 0.07}}}, "structure": {"cell": {"a": 6.2, "b": 6.414, "c": 10.718, "beta": 124.56}, "sites": [["K", "4e", 0.2323, 0.052, 0.7485], ["Ag", "2a", 0, 0, 0], ["Pb", "2d", 0.5, 0, 0.5], ["F", "4e", 0.1559, 0.2062, 0.4516], ["F", "4e", 0.2434, 0.7089, 0.448], ["F", "4e", 0.3435, 0.0371, 0.2483]], "relaxed_in": "r²SCAN", "starting_structure": "a calculated one from the Alexandria database"}, "ground_state": {"method": "r²SCAN", "program": "dft", "energy_above_hull_meV_per_atom": 48, "magnetic_order": "none"}, "notes_on_the_results": {"notes": ["In 10²¹ V/m², Vzz comes out as −0.73 (asymmetry 0.77) at Ag. That isn't given as a value, since it changes much with the k-points.", "At Pb, F1, F2 and F3, a coarser mesh of k-points may change the gradient by up to a quarter, or by 0.04 × 10²¹ V/m² where it is small.", "The remaining notes are on the crystal's structure and ground state.", "In our runs, under 1% of the halogen-rich crystals that began from a measured structure were metals without moments. So the real crystal may distort, split its valences or take moments, and have a gap, though HSE06 seldom opened one in such a metal's own structure."]}, "run_times": {"this_property": ["r²SCAN single point with electric field gradients, 2 runs (20 atoms): 29 s (240 k-points) and 49 s (560 k-points) on 16 vCPUs (Intel Xeon)."]}}